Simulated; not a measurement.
{"formula": "LaMnCrO6", "space_group": "P-31c", "property": "Bader charges", "method": {"name": "r²SCAN+U (U = 1.7 eV on Mn and 1 eV on Cr), with Bader's analysis of the density", "program": "our DFT code", "known_error": "In our tests on over 100 crystals, our DFT code's and VASP's mean charges of an element differed by 0.01 e in the median, and by about 0.3 e at most, in perchlorates, where our DFT code's match a calculation with all the electrons."}, "notes": ["A Bader charge is not an oxidation state: in a salt it's usually smaller, and in an alloy it also counts how the atoms share the space.", "Our own script averages the atoms' charges, and gives any maximum of the density on a bond between two like atoms of a non-metal or metalloid to those atoms.", "The remaining notes are on the crystal's structure and ground state.", "In our tests on oxides, the gap in r²SCAN with a U missed measured ones by 0.5 eV on average, and was about as often too wide as too narrow.", "r²SCAN+U can choose the wrong magnetic order, or give one to a crystal that really has none."], "structure": {"cell": {"a": 4.962, "c": 10.302}, "sites": [["La", "2b", 0, 0, 0], ["Mn", "2c", "1/3", "2/3", 0.25], ["Cr", "2d", "2/3", "1/3", 0.25], ["O", "12i", 0.0031, 0.3865, 0.6477]], "relaxed_in": "r²SCAN+U (U = 1.7 eV on Mn and 1 eV on Cr)", "starting_structure": "a calculated one from the Open Quantum Materials Database"}, "values": {"mean_charges_e": {"La": 2.31, "Mn": 2.03, "Cr": 2.2, "O": -1.09}, "mean_basin_volumes_Å3": {"La": 18.9, "Mn": 6.5, "Cr": 6.2, "O": 13.0}}, "ground_state": {"method": "r²SCAN+U", "program": "our DFT code", "energy_above_hull_meV_per_atom": 67, "magnetic_order": "ferromagnetic"}, "run_times": {"this_property": ["Our DFT code, r²SCAN+U single point with Bader charges (18 atoms, 256 k-points, spin-polarised): 33 s on 16 vCPUs (AMD EPYC)."]}}